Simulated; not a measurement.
{"formula": "Bi2O(PO4)", "space_group": "C2/c", "property": "electric field gradients and quadrupole couplings", "method": {"name": "r²SCAN", "program": "dft", "known_error": "In our tests on 74 crystals, 83 quadrupole couplings of various elements lay typically 10% from the measured ones, and within 25% four times in five, though small ones can be far off."}, "notes": ["The gradients are for atoms at rest. Vzz is the tensor's principal value of largest size. A coupling is the size of eQVzz/h, for the isotope's tabulated quadrupole moment Q (Stone, IAEA, INDC(NDS)-0833, 2021, and for Bi arXiv:2503.19488). A site's number counts its element's sites in the structure's order. The gradients are calculated with harder PAW data than usual, which can change the gradients at elements other than Bi by about a tenth.", "Spin–orbit coupling is left out, which can move the gradients at and beside Bi. In our tests it moved some heavy elements' by next to nothing, and Bi's in Bi₂Se₃ by over half.", "The remaining notes are on the crystal's structure and ground state.", "The gap in r²SCAN is typically 20 to 30% too narrow, by our tests.", "With spin–orbit coupling a gap in r²SCAN is usually too narrow, so it needn't be nearer the real one than the gap without."], "values": {"sites": {"Bi1": {"Vzz_1e21_V_per_m2": -63.9, "asymmetry": 0.19, "Vzz_axis": "at 29° to its shortest bond (to O)", "isotope": "209Bi", "quadrupole_coupling_size_MHz": 652, "highest_NQR_line_MHz": 108}, "Bi2": {"Vzz_1e21_V_per_m2": -155, "asymmetry": 0.17, "Vzz_axis": "at 86° to its shortest bond (to O)", "isotope": "209Bi", "quadrupole_coupling_size_MHz": 1584, "highest_NQR_line_MHz": 263}, "P": {"Vzz_1e21_V_per_m2": -1.39, "asymmetry": 0.56}, "O1": {"Vzz_1e21_V_per_m2": -8.46, "asymmetry": 0.44, "isotope": "17O", "quadrupole_coupling_size_MHz": 5.24, "highest_NQR_line_MHz": 1.52}, "O2": {"Vzz_1e21_V_per_m2": 9.75, "asymmetry": 0.35, "isotope": "17O", "quadrupole_coupling_size_MHz": 6.04, "highest_NQR_line_MHz": 1.77}, "O3": {"Vzz_1e21_V_per_m2": 8.4, "asymmetry": 0.52, "isotope": "17O", "quadrupole_coupling_size_MHz": 5.2, "highest_NQR_line_MHz": 1.49}, "O4": {"Vzz_1e21_V_per_m2": 9.06, "asymmetry": 0.42, "isotope": "17O", "quadrupole_coupling_size_MHz": 5.61, "highest_NQR_line_MHz": 1.63}, "O5": {"Vzz_1e21_V_per_m2": 7.95, "asymmetry": 0.69, "isotope": "17O", "quadrupole_coupling_size_MHz": 4.92, "highest_NQR_line_MHz": 1.37}}}, "structure": {"cell": {"a": 12.427, "b": 7.152, "c": 13.335, "beta": 115.28}, "sites": [["Bi", "8f", 0.0637, 0.1996, 0.4799], ["Bi", "8f", 0.1363, 0.2012, 0.8351], ["P", "8f", 0.1688, 0.3095, 0.2866], ["O", "8f", 0.0602, 0.0946, 0.9569], ["O", "8f", 0.1019, 0.3069, 0.16], ["O", "8f", 0.1414, 0.1323, 0.3393], ["O", "8f", 0.1372, 0.4731, 0.3429], ["O", "8f", 0.1959, 0.1851, 0.685]], "relaxed_in": "r²SCAN", "starting_structure": "a calculated one from the Alexandria database"}, "ground_state": {"method": "r²SCAN", "program": "dft", "energy_above_hull_meV_per_atom": 74, "magnetic_order": "none"}, "notes_on_the_results": {"notes": ["By Löwdin's projections, Bi1's p orbital along the axis of Vzz holds 0.64 electrons, and the two across it 0.48 each on average; Bi2's p orbital along the axis of Vzz holds 1.06 electrons, and the two across it 0.45 each on average. These counts move charge from anions to cations, so they compare only between sites with like neighbours, and to about 0.03 electron. In our tests such counts followed large changes of a gradient, but not always those of about 10%."]}, "run_times": {"this_property": ["r²SCAN single point with electric field gradients (32 atoms, 81 k-points, 800 eV cutoff): 41 s on 16 vCPUs (AMD EPYC).", "r²SCAN single point (32 atoms, 81 k-points): 23 s on 16 vCPUs (AMD EPYC).", "Together these used 17 vCPU-minutes."]}}